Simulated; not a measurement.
{"material": "HfO2 with Ce on 6.25% of the cation sites, as a (001) film at 0% biaxial strain", "series": ["Fluorite oxides with 2 Ce on cation sites, in a cell of 32 formula units, as a (001) film at 0% strain: the host changes", "HfO2 with 2 X on cation sites, in a cell of 32 formula units, as a (001) film at 0% strain: the element X changes", "HfO2 with n Ce on cation sites, in a cell of 32 formula units, as a (001) film at 0% strain: the number n changes", "HfO2 with 2 Ce on cation sites, in a cell of 32 formula units, as a (001) film: the strain changes"], "method": "Plane-wave PAW DFT in our DFT code, with static nuclei, in a neutral periodic cell of 32 formula units, Hf30Ce2O64. Structures were searched with the learned potential PET-MAD, which also proposed the steps, and relaxed on r²SCAN+rVV10's forces at the k-point (¼, ¼, ¼). Values in r²SCAN, PBEsol and LDA are each relaxed again in that functional, on its own lattice, and HSE06's are single points on the r²SCAN+rVV10 structures. Energies, gaps and charges are taken on four k-points that include Γ, after a search for lower electronic states, which also tries spin in the main method, and in the others if the gap is narrow. A gap is between the last filled and the first empty level there, a defect's included. The smooth cutoff is centred at 570 eV, or 510 eV in HSE06. The film is a bulk cell with no surfaces, whose plane is held at this strain from the same composition's stress-free polar phase (positive is tensile). It can stretch and shear out of that plane. The polar phase's long axis is a, its polar and spacer layers alternate along b, and its polar axis is c. Space groups are those of the pure oxides. The starting state was tested for a plateau by relaxing its atoms further, towards 0.001 eV/Å, and then its cell if they moved, and any fall of over 0.5 meV per formula unit was kept. The reversed states and any minimum on a route weren't tested so. The cations are in one fixed quasi-random arrangement. Coordinations are Hoppe's effective ones, with their weighted bond lengths. The dopants' and vacancies' sites aren't searched again in the reversed state, so it can differ in energy. Uniform reversal is a climbing elastic band on which the rows of anions along c are held in step, as is the ions' net shift along a and b. The atoms are otherwise free. A barrier is its top over the starting state. That top wasn't tested for a second unstable direction, so a lower way may lie beside it. The polarisation is half the charge that a reversal moves along c, by Berry phases. Those phases, and the images' and the reversed state's energies, are at (¼, ¼, ¼). The steepest slope is the field along c at which the band's own path would run downhill throughout. Nothing is relaxed in a field, so it only estimates the intrinsic coercive field. Real films switch by nuclei and moving walls, at lower fields. The free path holds no atoms, and its barrier depends on the cell's size. It was searched with PET-MAD, on which its way between the saddles rests. The other methods have only the saddle that is highest in the main one.", "known_errors": ["The checks against measurements give mean differences, for r²SCAN+rVV10 unless another method is named. Our marks were set beforehand. A value's is in brackets, and changes between compositions or stresses have to be within 50% of their size, with 80% going the right way.", "The polarisation by the tetragonal route, against spontaneous ones inferred from Y-doped HfO2 films: 12% off on 3 values (mark 20%). This met our marks.", "That polarisation, against √3 times the remanent one of (111) HfO2 films with Ce, Y or Zr: 2.1 times as large on 5 values (mark 20%); the changes are 46% off; 2 of 2 go the right way. This missed our marks. A remanent value counts only the part of a film that is polar and switches.", "The steepest slope of a uniform reversal's energy against its polarisation, on the route where it's least, against the coercive fields along c of (111) HfO2 films with Ce, Y or Zr: 7.7 times as large on 5 values (mark 50%). This missed our marks. Films switch by nuclei and moving walls.", "Barriers have no measured values. Other dopants weren't checked, nor the effects of vacancies or strain.", "VASP's r²SCAN+rVV10 differs by 4% on 22 barriers (of 74 meV per formula unit on average).", "In undoped crystals, on 24 barriers (of 106 meV per formula unit on average), the differences from the RPA are 5% for r²SCAN+rVV10, 7% for r²SCAN, 5% for PBEsol, 9% for LDA and 12% for HSE06.", "The free path is searched twice, the second time harder, and the lower sound one is kept. ", "Our DFT code warns that the Berry phases' mesh is coarse, but 2×2×4 k-points changed 15 polarisations by 0.3% at most.", "Another quasi-random arrangement of the dopants changed 48 uniform barriers by 11% on average, and 37 meV per formula unit at most."], "starting_state": {"r²SCAN+rVV10": {"a_b_c_A": [5.252, 5.046, 5.073], "angles_deg": [89.7, 90.0, 90.0], "volume_per_cation_site_A3": 33.61, "by_element": {"Ce": {"coordination": 6.7, "bond_A": 2.261, "bader_charge_e": 2.41}, "Hf": {"coordination": 6.8, "bond_A": 2.134, "bader_charge_e": 2.73}, "O": {"coordination": 3.4, "bond_A": 2.138, "bader_charge_e": -1.36}}, "mean_anion_shifts_from_fluorite_A": {"tetragonal_along_a": 0.348, "polar_along_c": 0.279, "antipolar_along_c": 0.281}, "mean_stress_in_the_plane_GPa": 0.0}, "gap_eV": {"r²SCAN+rVV10": 2.38, "HSE06": 4.01}}, "uniform_reversal": {"by the tetragonal structure": {"motion": "The threefold oxygens go back through their fluorite sites, and the same layers end polar.", "barrier_meV_per_formula_unit": {"r²SCAN+rVV10": 75.0, "PBEsol": 68.5, "LDA": 66.7, "HSE06": 69.9}, "polarisation_uC_per_cm2": {"r²SCAN+rVV10": 51.6, "r²SCAN": 49.5, "PBEsol": 51.7, "LDA": 53.9}, "steepest_slope_as_a_field_there_and_back_MV_per_cm": {"r²SCAN+rVV10": [16.5, 16.2], "PBEsol": [15.3, 14.8], "LDA": [16.4, 15.2]}, "reversed_state's_energy_meV_per_formula_unit": {"r²SCAN+rVV10": 3.3, "r²SCAN": 3.2, "PBEsol": 2.8, "LDA": 3.1}, "no_field": "In r²SCAN the band takes another way, or is too irregular for one.", "r²SCAN+rVV10": {"tetragonal_minimum": "yes", "anions'_mean_travel_against_the_cations_A": 0.558, "effective_charge_of_an_anion_over_that_travel_e": -1.94, "images": {"charge_switched_uC_per_cm2": [0.0, 6.7, 13.4, 20.6, 28.6, 36.7, 51.8, 67.3, 74.6, 82.5, 89.7, 96.5, 103.2], "energy_meV_per_formula_unit": [0.0, 8.6, 29.4, 53.2, 69.6, 74.1, 71.8, 74.9, 71.2, 55.7, 32.5, 11.8, 3.3], "largest_force_left_eV_per_A": 0.03}}, "top": {"r²SCAN+rVV10": {"a_b_c_A": [5.252, 5.046, 5.08], "angles_deg": [90.3, 90.0, 90.0], "volume_per_cation_site_A3": 33.66, "by_element": {"Ce": {"coordination": 7.3, "bond_A": 2.283, "bader_charge_e": 2.42}, "Hf": {"coordination": 6.3, "bond_A": 2.127, "bader_charge_e": 2.73}, "O": {"coordination": 3.2, "bond_A": 2.135, "bader_charge_e": -1.36}}, "mean_anion_shifts_from_fluorite_A": {"tetragonal_along_a": 0.288, "polar_along_c": -0.078, "antipolar_along_c": -0.052}, "mean_stress_in_the_plane_GPa": 0.0}, "gap_eV": {"r²SCAN+rVV10": 2.67, "HSE06": 4.22}}}, "with the layers changing roles": {"motion": "The spacer layers turn polar as the polar ones turn into spacers. Halfway is the Pbcn structure, or the tetragonal one where the antipolar shift vanishes.", "barrier_meV_per_formula_unit": {"r²SCAN+rVV10": 74.9, "r²SCAN": 74.4, "PBEsol": 68.5, "LDA": 66.6, "HSE06": 69.9}, "polarisation_uC_per_cm2": {"r²SCAN+rVV10": 51.6, "r²SCAN": 49.4, "PBEsol": 51.7, "LDA": 53.9}, "steepest_slope_as_a_field_there_and_back_MV_per_cm": {"r²SCAN+rVV10": [16.7, 16.7], "r²SCAN": [16.6, 16.6], "PBEsol": [15.9, 15.8], "LDA": [15.9, 15.9]}, "reversed_state's_energy_meV_per_formula_unit": {"r²SCAN+rVV10": 0.0, "r²SCAN": 0.0, "PBEsol": 0.0, "LDA": 0.0}, "antipolar_shift_near_halfway_A": {"r²SCAN+rVV10": 0.0, "r²SCAN": 0.0, "PBEsol": 0.0, "LDA": 0.0}, "r²SCAN+rVV10": {"anions'_mean_travel_against_the_cations_A": 0.558, "effective_charge_of_an_anion_over_that_travel_e": -1.94, "images": {"charge_switched_uC_per_cm2": [0.0, 7.0, 13.0, 20.1, 28.3, 36.8, 54.3, 66.3, 75.9, 83.7, 90.4, 96.2, 103.1], "energy_meV_per_formula_unit": [0.0, 9.4, 28.2, 52.3, 69.9, 74.8, 73.0, 74.8, 68.5, 50.0, 27.3, 9.2, 0.0], "largest_force_left_eV_per_A": 0.03}}, "top": {"r²SCAN+rVV10": {"a_b_c_A": [5.252, 5.046, 5.079], "angles_deg": [89.9, 90.0, 90.0], "volume_per_cation_site_A3": 33.65, "by_element": {"Ce": {"coordination": 7.3, "bond_A": 2.283, "bader_charge_e": 2.42}, "Hf": {"coordination": 6.3, "bond_A": 2.127, "bader_charge_e": 2.73}, "O": {"coordination": 3.2, "bond_A": 2.135, "bader_charge_e": -1.36}}, "mean_anion_shifts_from_fluorite_A": {"tetragonal_along_a": 0.287, "polar_along_c": 0.073, "antipolar_along_c": 0.051}, "mean_stress_in_the_plane_GPa": 0.0}, "gap_eV": {"r²SCAN+rVV10": 2.69, "HSE06": 4.24}}}, "across the cation planes": {"motion": "The threefold oxygens go on through a plane of cations, by the Pbcm structure. That moves charge the opposite way to the other two routes.", "barrier_meV_per_formula_unit": {"r²SCAN+rVV10": 166.6, "r²SCAN": 180.5, "PBEsol": 168.3, "LDA": 163.4, "HSE06": 196.6}, "polarisation_uC_per_cm2": {"r²SCAN+rVV10": 69.4, "r²SCAN": 70.8, "PBEsol": 69.4, "LDA": 69.2}, "steepest_slope_as_a_field_there_and_back_MV_per_cm": {"r²SCAN+rVV10": [17.3, 17.3], "r²SCAN": [18.1, 18.1], "PBEsol": [17.9, 17.9], "LDA": [19.4, 19.4]}, "reversed_state's_energy_meV_per_formula_unit": {"r²SCAN+rVV10": -0.1, "r²SCAN": -0.1, "PBEsol": -0.1, "LDA": -0.2}, "r²SCAN+rVV10": {"anions'_mean_travel_against_the_cations_A": 0.71, "effective_charge_of_an_anion_over_that_travel_e": -2.05, "images": {"charge_switched_uC_per_cm2": [0.0, 7.6, 18.3, 32.8, 50.0, 69.2, 88.6, 106.0, 120.4, 131.1, 138.7], "energy_meV_per_formula_unit": [0.0, 9.6, 41.6, 94.1, 145.3, 166.5, 145.2, 94.0, 41.7, 9.6, -0.1], "largest_force_left_eV_per_A": 0.04}}, "top": {"r²SCAN+rVV10": {"a_b_c_A": [5.252, 5.046, 4.955], "volume_per_cation_site_A3": 32.83, "by_element": {"Ce": {"coordination": 6.6, "bond_A": 2.267, "bader_charge_e": 2.4}, "Hf": {"coordination": 6.2, "bond_A": 2.119, "bader_charge_e": 2.72}, "O": {"coordination": 3.1, "bond_A": 2.114, "bader_charge_e": -1.35}}, "mean_anion_shifts_from_fluorite_A": {"tetragonal_along_a": 0.374, "polar_along_c": 0.619, "antipolar_along_c": 0.619}, "mean_stress_in_the_plane_GPa": 0.7}, "gap_eV": {"r²SCAN+rVV10": 2.38, "HSE06": 3.95}}}}, "easiest_uniform_route": {"r²SCAN+rVV10": "with the layers changing roles or by the tetragonal structure (within 2 meV)", "PBEsol": "by the tetragonal structure or with the layers changing roles (within 2 meV)", "LDA": "with the layers changing roles or by the tetragonal structure (within 2 meV)", "HSE06": "by the tetragonal structure or with the layers changing roles (within 2 meV)"}, "lowest_free_path_found": {"search": "PET-MAD relaxed 14 paths, towards 3 reversed states. The one that was kept, by its r²SCAN+rVV10 top, began as the route across the cation planes, taken by single rows of oxygen. It has 6 high summits in PET-MAD, of which r²SCAN+rVV10 refined 2.", "barrier_meV_per_formula_unit": {"r²SCAN+rVV10": 39.2, "r²SCAN": 39.2, "PBEsol": 35.4, "LDA": 37.6, "HSE06": 41.7}, "PET-MAD": {"deepest_well_on_the_way_under_both_polar_states_meV_per_formula_unit": 7}, "r²SCAN+rVV10": {"barrier_eV_per_cell": 1.25, "barrier_over_the_lowest_uniform_one": 0.52, "rows_of_oxygen_at_the_top": {"under a fifth of the way": 4, "on their way": 4, "over four fifths of the way": 0}}, "top": {"r²SCAN+rVV10": {"a_b_c_A": [5.252, 5.046, 5.091], "angles_deg": [86.9, 89.9, 90.0], "volume_per_cation_site_A3": 33.68, "by_element": {"Ce": {"coordination": 6.7, "bond_A": 2.263, "bader_charge_e": 2.41}, "Hf": {"coordination": 6.7, "bond_A": 2.132, "bader_charge_e": 2.73}, "O": {"coordination": 3.4, "bond_A": 2.135, "bader_charge_e": -1.35}}, "mean_anion_shifts_from_fluorite_A": {"tetragonal_along_a": 0.335, "polar_along_c": 0.413, "antipolar_along_c": 0.419}, "mean_stress_in_the_plane_GPa": 0.5}, "gap_eV": {"r²SCAN+rVV10": 2.39, "HSE06": 4.0}}}, "changes": {"from": "HfO2 with Ce on 6.25% of the cation sites, stress-free", "the barrier to uniform reversal by the tetragonal structure, in meV per formula unit": {"r²SCAN+rVV10": 2.7, "PBEsol": 2.8, "LDA": 3.4, "HSE06": 2.5, "methods_agree_on_the_sign": "yes among these, but there is no value in r²SCAN"}, "the barrier to uniform reversal with the layers changing roles, in meV per formula unit": "Not compared, as the two cases' bands pass by different structures halfway.", "the barrier to uniform reversal across the cation planes, in meV per formula unit": {"r²SCAN+rVV10": 2.7, "r²SCAN": 3.2, "PBEsol": 4.1, "LDA": 4.4, "HSE06": 2.4, "methods_agree_on_the_sign": "yes"}, "the barrier on the lowest free path found, in meV per formula unit": {"r²SCAN+rVV10": -17.7, "PBEsol": -21.2, "LDA": -18.1, "methods_agree_on_the_sign": "yes"}, "the polarisation that reverses by the tetragonal structure, in μC/cm²": {"r²SCAN+rVV10": -0.1, "r²SCAN": -0.2, "PBEsol": -0.1, "LDA": -0.2, "methods_agree_on_the_sign": "too close to tell"}, "the polarisation that reverses across the cation planes, in μC/cm²": {"r²SCAN+rVV10": 0.2, "r²SCAN": 0.2, "PBEsol": 0.1, "LDA": 0.2, "methods_agree_on_the_sign": "too close to tell"}}, "r²SCAN+rVV10_structure_at_the_top_with_the_layers_changing_roles": {"cell_A": [[10.503, 0.0, 0.0], [0.0, 10.092, 0.0], [0.001, 0.023, 10.158]], "fractional_positions": {"Ce": "0.0019 0.0002 0.0178; 0.2494 0.5005 0.2664", "Hf": "0.0023 0.9998 0.5140; 0.9962 0.2513 0.2695; 0.9937 0.2491 0.7631; 0.0025 0.5015 0.0131; 0.0014 0.5000 0.5162; 0.9940 0.7450 0.2637; 0.9971 0.7466 0.7616; 0.2498 0.0000 0.2672; 0.2461 0.0024 0.7626; 0.2547 0.2466 0.0101; 0.2535 0.2461 0.5157; 0.2463 0.5009 0.7649; 0.2572 0.7490 0.0142; 0.2532 0.7520 0.5187; 0.5046 0.0031 0.0116; 0.5066 0.0038 0.5131; 0.4963 0.2491 0.2610; 0.4959 0.2488 0.7612; 0.5034 0.5003 0.0117; 0.5060 0.5063 0.5125; 0.4985 0.7543 0.2634; 0.4960 0.7500 0.7640; 0.7446 0.0058 0.2620; 0.7458 0.0008 0.7620; 0.7533 0.2538 0.0144; 0.7525 0.2503 0.5129; 0.7443 0.5036 0.2622; 0.7442 0.5030 0.7619; 0.7526 0.7477 0.0112; 0.7556 0.7500 0.5107", "O": "0.1540 0.1316 0.1435; 0.0975 0.1257 0.3888; 0.1494 0.1271 0.6374; 0.1087 0.1361 0.8839; 0.0912 0.3780 0.1484; 0.1446 0.3740 0.4077; 0.0907 0.3854 0.6564; 0.1595 0.3869 0.9061; 0.1418 0.6329 0.1326; 0.0990 0.6315 0.3944; 0.1509 0.6289 0.6399; 0.0972 0.6268 0.8858; 0.1022 0.8789 0.1628; 0.1605 0.8867 0.4090; 0.0938 0.8816 0.6516; 0.1581 0.8774 0.8964; 0.4016 0.1165 0.1420; 0.3505 0.1282 0.3888; 0.3993 0.1184 0.6398; 0.3524 0.1186 0.8898; 0.3543 0.3625 0.1414; 0.4052 0.3732 0.3994; 0.3401 0.3636 0.6518; 0.4075 0.3685 0.8961; 0.4034 0.6251 0.1375; 0.3596 0.6334 0.3975; 0.4017 0.6168 0.6456; 0.3491 0.6200 0.8918; 0.3455 0.8661 0.1516; 0.4075 0.8788 0.3964; 0.3449 0.8660 0.6535; 0.4072 0.8667 0.9024; 0.6475 0.1346 0.1416; 0.6005 0.1322 0.3909; 0.6496 0.1312 0.6412; 0.5994 0.1331 0.8913; 0.5960 0.3853 0.1497; 0.6547 0.3845 0.3999; 0.5921 0.3838 0.6493; 0.6562 0.3859 0.9001; 0.6492 0.6338 0.1423; 0.6032 0.6332 0.3908; 0.6504 0.6320 0.6402; 0.5996 0.6323 0.8919; 0.5956 0.8871 0.1500; 0.6574 0.8842 0.3992; 0.5934 0.8838 0.6499; 0.6547 0.8845 0.8999; 0.8909 0.1299 0.1487; 0.8479 0.1177 0.3953; 0.9002 0.1221 0.6408; 0.8465 0.1234 0.8882; 0.8437 0.3747 0.1488; 0.9019 0.3671 0.4025; 0.8422 0.3698 0.6503; 0.9078 0.3639 0.9025; 0.8971 0.6233 0.1388; 0.8510 0.6191 0.3898; 0.8989 0.6223 0.6397; 0.8477 0.6147 0.8921; 0.8441 0.8696 0.1504; 0.9086 0.8642 0.4010; 0.8435 0.8717 0.6455; 0.8975 0.8599 0.8929"}}, "notes_on_the_results": {"doubts": ["In r²SCAN the band by the tetragonal structure settled on another way than in r²SCAN+rVV10, so its top (71.5 meV per formula unit) isn't counted as this route's barrier."]}, "run_times": ["tighter r²SCAN+rVV10 relaxations of the phases in our DFT code, 7 runs (96 atoms): 58 to 231 s each on 8 vCPUs (AMD EPYC, Intel Xeon).", "one route's r²SCAN+rVV10 relaxations and elastic bands in our DFT code, with starts and steps from PET-MAD, 3 runs (96 atoms): 870 to 1,635 s each on 8 vCPUs (AMD EPYC, Intel Xeon).", "a search for paths with PET-MAD, and its r²SCAN+rVV10 saddles in our DFT code, 2 runs (96 atoms): 935 to 1,355 s each on 16 vCPUs (AMD EPYC, Intel Xeon).", "r²SCAN+rVV10 single points in our DFT code, with a search for lower electronic states and Bader charges (96 atoms): 2,268 s on 8 vCPUs (Intel Xeon).", "the phases, bands and saddle relaxed again in r²SCAN, in our DFT code, with steps from PET-MAD (96 atoms): 5,062 s on 8 vCPUs (Intel Xeon).", "tighter r²SCAN relaxations of the phases in our DFT code (96 atoms): 331 s on 8 vCPUs (AMD EPYC).", "r²SCAN single points in our DFT code, with a search for lower electronic states (96 atoms): 1,341 s on 8 vCPUs (Intel Xeon).", "the phases, bands and saddle relaxed again in PBEsol, in our DFT code, with steps from PET-MAD (96 atoms): 1,390 s on 8 vCPUs (Intel Xeon).", "tighter PBEsol relaxations of the phases in our DFT code (96 atoms): 255 s on 8 vCPUs (Intel Xeon).", "PBEsol single points in our DFT code, with a search for lower electronic states (96 atoms): 776 s on 8 vCPUs (Intel Xeon).", "the phases, bands and saddle relaxed again in LDA, in our DFT code, with steps from PET-MAD (96 atoms): 1,813 s on 8 vCPUs (Intel Xeon).", "tighter LDA relaxations of the phases in our DFT code (96 atoms): 190 s on 8 vCPUs (Intel Xeon).", "LDA single points in our DFT code, with a search for lower electronic states (96 atoms): 653 s on 8 vCPUs (Intel Xeon).", "HSE06 single points in our DFT code, with a search for lower electronic states (96 atoms): 7,977 s on 16 vCPUs (Intel Xeon).", "r²SCAN+rVV10 single points in our DFT code, with a search for lower electronic states and Berry phases (96 atoms): 2,535 s on 8 vCPUs (Intel Xeon).", "r²SCAN single points in our DFT code, with a search for lower electronic states and Berry phases (96 atoms): 4,369 s on 8 vCPUs (Intel Xeon).", "PBEsol single points in our DFT code, with a search for lower electronic states and Berry phases (96 atoms): 1,706 s on 8 vCPUs (Intel Xeon).", "LDA single points in our DFT code, with a search for lower electronic states and Berry phases (96 atoms): 1,537 s on 8 vCPUs (Intel Xeon)."]}